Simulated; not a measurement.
{"formula": "C11H5N3O4", "space_group": "P-1", "property": "relaxed structure and formation energy", "method": {"name": "r²SCAN+rVV10", "program": "dft", "known_error": "On molecular and organic crystals with hydrogen in our tests, none with a Hubbard U, it put 14 formation energies 0.1 eV per atom below their measured enthalpies, and made volumes 5% too small, on average. Its competing phases and elements may have used any of our builds. Put on one zero, their energies agreed within 0.13 meV per atom in nine of ten, but about one magnetic run in fifty ended in another state."}, "notes": ["The hull is built from a list of measured and predicted phases of these elements, in the same method. Most of those were relaxed by a learned potential and then loosely by DFT, which in a few left the potential's cell as it was.", "The formation energy leaves out zero-point energy, which matters with so much hydrogen.", "The cohesive energy is relative to free atoms, and not to free molecules.", "An organic compound can lie far above the hull and still keep, since its bonds change only over high barriers.", "The groups are judged by their atoms' distances, and leave out bonds to metals.", "A label such as C1 counts that element's sites, in the structure's order.", "The formation energy is relative to graphite, H₂ molecules, O₂ molecules and N₂ molecules.", "Our list of phases has no other structure of this formula, so none was compared."], "caution": "Some of these results are doubtful; see the notes after them.", "values": {"formation_energy_eV_per_atom": -0.01, "energy_above_hull_meV_per_atom": 509, "cohesive_energy_eV_per_atom": 5.33, "band_gap_eV": 1.66, "gap_is_direct": true, "least_direct_gap_eV": 1.66, "density_g_per_cm3": 1.63, "volume_Å3_per_atom": 10.74, "magnetic_order": "none", "covalent_groups_of_non_metals_per_formula_unit": {"C11H5N3O4": 1}, "dimensions_of_bonding": 0, "is_polar": false, "nearest_neighbours_Å": {"C–H": 1.08, "C–N": 1.16, "O–N": 1.23, "C–O": 1.34, "C–C": 1.37}, "neighbours": {"C1, C7 and C10": "1 H at 1.08 Å and 2 C at 1.37 to 1.44 Å (C–C–C 116 to 128°)", "C2 and C5": "3 C at 1.37 to 1.44 Å", "C3 and C6": "1 O at 1.34 Å and 2 C at 1.37 to 1.40 Å", "C4 and C11": "1 N at 1.16 Å and 1 C at 1.42 Å (N–C–C 179°)", "C8": "2 H at 1.08 and 1.09 Å (113° apart) and 2 O at 1.44 Å (O–C–O 106°)", "C9": "2 C at 1.39 and 1.42 Å and 1 N at 1.45 Å", "H1, H2, H3, H4 and H5": "1 C at 1.08 to 1.09 Å", "O1 and O2": "2 C at 1.34 to 1.44 Å (106° apart)", "O3 and O4": "1 N at 1.23 Å", "N1 and N2": "1 C at 1.16 Å", "N3": "2 O at 1.23 Å (124° apart) and 1 C at 1.45 Å"}, "lowest_mixture_of_other_formulas": [{"formula": "C3H3O3N3", "space_group": "C2/c", "share_of_atoms": 0.435, "formation_energy_eV_per_atom": -0.711, "structure_is_from": "the Materials Project"}, {"formula": "C", "share_of_atoms": 0.348}, {"formula": "NH4HCO3", "space_group": "Pccn", "share_of_atoms": 0.217, "formation_energy_eV_per_atom": -0.965, "structure_is_from": "the Materials Project"}], "energy_above_that_mixture_meV_per_atom": 509}, "measured": ["Measured at 295 K: a = 7.095 Å, b = 8.885 Å, c = 9.221 Å, α = 84.47°, β = 67.63° and γ = 78.87° (Karthikeyan et al., Acta Crystallographica E, 2011; COD 2232923). The relaxed volume is 6.3% smaller. In the measured cell, the relaxed fractional coordinates put every atom but H within 0.17 Å of its measured place, and every H within 0.25 Å. A measured place of H is often rough, above all where it was found with X-rays, which hardly see H and put it too near the atom that it is bonded to.", "Measured: volume 11.46 Å³/atom (295 K, diffraction)."], "structure": {"cell": {"a": 7.028, "b": 8.338, "c": 9.265, "alpha": 85.69, "beta": 67.25, "gamma": 80.73}, "sites": [["C", "2i", 0.0522, 0.0971, 0.1475], ["C", "2i", 0.0525, 0.2198, 0.0291], ["C", "2i", 0.0614, 0.4245, 0.7748], ["C", "2i", 0.0841, 0.0613, 0.6173], ["C", "2i", 0.1045, 0.9214, 0.7108], ["C", "2i", 0.1274, 0.6074, 0.1095], ["C", "2i", 0.1366, 0.7082, 0.9836], ["C", "2i", 0.1961, 0.4538, 0.2962], ["C", "2i", 0.2405, 0.2565, 0.9103], ["C", "2i", 0.2498, 0.3571, 0.7812], ["C", "2i", 0.2874, 0.8073, 0.6439], ["H", "2i", 0.1881, 0.0051, 0.1222], ["H", "2i", 0.2244, 0.5206, 0.3811], ["H", "2i", 0.2569, 0.3255, 0.2936], ["H", "2i", 0.285, 0.7374, 0.9017], ["H", "2i", 0.3969, 0.3807, 0.6925], ["O", "2i", 0.0255, 0.5272, 0.6669], ["O", "2i", 0.2871, 0.5252, 0.1424], ["O", "2i", 0.4066, 0.8265, 0.2019], ["O", "2i", 0.4451, 0.1627, 0.0513], ["N", "2i", 0.0665, 0.1763, 0.5429], ["N", "2i", 0.4353, 0.7137, 0.5886], ["N", "2i", 0.4392, 0.1928, 0.9204]], "relaxed_in": "r²SCAN+rVV10", "before_relaxation": {"source": "a measured one from the Crystallography Open Database", "space_group": "P-1", "cell": {"a": 7.095, "b": 8.885, "c": 9.221, "alpha": 84.47, "beta": 67.63, "gamma": 78.87}, "sites": [["C", "2i", 0.0454, 0.0984, 0.1435], ["C", "2i", 0.0464, 0.221, 0.026], ["C", "2i", 0.0559, 0.4273, 0.7789], ["C", "2i", 0.09, 0.0522, 0.6213], ["C", "2i", 0.1048, 0.915, 0.7158], ["C", "2i", 0.1301, 0.6056, 0.1123], ["C", "2i", 0.1398, 0.7072, 0.99], ["C", "2i", 0.1956, 0.4513, 0.2985], ["C", "2i", 0.2308, 0.259, 0.9143], ["C", "2i", 0.2409, 0.3611, 0.7887], ["C", "2i", 0.2814, 0.7991, 0.6469], ["H", "2i", 0.1612, 0.0214, 0.1182], ["H", "2i", 0.2182, 0.4995, 0.3792], ["H", "2i", 0.2553, 0.3433, 0.2969], ["H", "2i", 0.2663, 0.7286, 0.919], ["H", "2i", 0.366, 0.3829, 0.7158], ["O", "2i", 0.0211, 0.5308, 0.6704], ["O", "2i", 0.2887, 0.5233, 0.1486], ["O", "2i", 0.4185, 0.8254, 0.1925], ["O", "2i", 0.4337, 0.1584, 0.0577], ["N", "2i", 0.0804, 0.1609, 0.5471], ["N", "2i", 0.422, 0.7081, 0.5904], ["N", "2i", 0.4289, 0.192, 0.9272]]}}, "notes_on_the_results": {"notes": ["DFT reaches this structure both by itself and after a learned potential has taken the relaxation's first steps. No distortion of lower symmetry was looked for, except any that an order of spins or orbitals brings, so the crystal may be unstable against one.", "Its volume ends 6% smaller and its cell's b ends 6% shorter than in the measured structure from which it began. The calculation leaves out thermal and zero-point expansion.", "The strongest bonds, judged by their lengths, form separate C₁₁H₅O₄N₃ groups, and the shortest contact between those is H–O at 2.26 Å. Between atoms other than H it is O–O at 2.83 Å.", "No moments survive from a start with parallel spins.", "The band gap is direct, at the zone-boundary point k = (0, 0.5, 0.5). The valence bands are as high at a point near k = (0.24, 0.49, −0.36), to within 0.01 eV. Here k is in the reciprocal axes of the conventional cell.", "In our tests on crystals of molecules, so narrow a gap in r²SCAN+rVV10 was typically 25 to 40% narrower than HSE06's, which may itself be too narrow."]}, "run_times": {"relaxation_and_ground_state": ["The learned potential PET-MAD, first guess at the structure, which DFT may not use (46 atoms): 39 s on 4 vCPUs (AMD EPYC).", "r²SCAN+rVV10 single point, 2 runs (46 atoms, 24 k-points, spin-polarised): 8 s each on 16 vCPUs (AMD EPYC).", "r²SCAN+rVV10 relaxation, 5 runs (46 atoms): from 5 s (24 k-points, 2 steps) to 31 s (24 k-points, 21 steps) on 16 vCPUs (AMD EPYC), summing to 72 s.", "r²SCAN+rVV10 single point with band energies, 3 runs (46 atoms, 24 k-points): from 6 s (bands at 15 k-points) to 36 s (bands at 38 k-points) on 16 vCPUs, summing to 51 s.", "Together these used 40 vCPU-minutes."]}}